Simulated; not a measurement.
{"formula": "Mg2Am3Sb3O14", "space_group": "R-3m", "property": "Mössbauer parameters", "of": {"nucleus": "121Sb"}, "method": {"name": "r²SCAN", "program": "dft", "known_error": "In our tests its isomer shifts missed 16 measured ones by 0.5 mm/s on average, and its quadrupole couplings missed 83 measured ones of various elements, three of them Sb's, by 10% in the median."}, "notes": ["The parameters are for atoms at rest. Velocities are for the γ ray of 37.13 keV. The coupling is eQVzz, for the ground level's tabulated quadrupole moment Q of −543 mb (Stone, IAEA, INDC(NDS)-0833, 2021).", "The hyperfine field rests on the calculated magnetic order, leaves out its orbital and dipolar parts, and isn't given as a value. At Sb in Pd₂MnSb it was 15% too large (Phys. Rev. C 13, OSTI 7362589).", "The isomer shift is against InSb, from the density at the nucleus by a straight line that is fitted to the measured shifts of 16 sites. In our tests that line put InSb itself at +0.47 mm/s, and not at zero. How well it ranks similar crystals hasn't been tested.", "Spin–orbit coupling is left out, which can move the gradients at and beside Am and Sb. In our tests it moved some heavy elements' by next to nothing, and Bi's in Bi₂Se₃ by over half.", "The gradients are those of the magnetic state, whose order, uneven filling of the orbitals or slight distortion can give a site a gradient or an asymmetry that the structure's symmetry forbids.", "The remaining notes are on the crystal's structure and ground state.", "Nearly all the compounds of Am from which the hull is built are copies of like elements' compounds, so a missing competing phase is likelier than usual.", "A partly filled 5f shell has several states in r²SCAN, and a calculation can end in one that is up to 0.1 eV per atom above the lowest, with another gap and another ranking of the magnetic orders. In our tests against measurement, r²SCAN bound trivalent americium too weakly, by about 0.8 eV for each Am atom, and tetravalent by 0.4. So it can make americium divalent where it really isn't.", "The ground state's moments on americium are the spins alone, without the orbital moments that spin–orbit coupling brings. In trivalent americium, the usual kind, the orbital moment cancels the spin, so americium may really have no moment.", "r²SCAN puts the filled 5f levels of americium too high and the empty ones too low, so the real gap may be much wider than r²SCAN's, as it was by 1.5 to 2 eV in our tests of three dioxides.", "The ground state's two gaps alone don't show whether spin–orbit coupling has inverted the bands.", "With spin–orbit coupling a gap in r²SCAN is usually too narrow, unless the bands are inverted, so it needn't be nearer the real one than the gap without.", "r²SCAN can choose the wrong magnetic order, or give one to a crystal that really has none."], "caution": "The crystal's structure or ground state is in some doubt; see the notes after the results.", "structure": {"cell": {"a": 7.407, "c": 17.533}, "sites": [["Mg", "3a", 0, 0, 0], ["Mg", "3b", 0, 0, 0.5], ["Am", "9d", 0.5, 0, 0.5], ["Sb", "9e", 0.5, 0, 0], ["O", "6c", 0, 0, 0.1136], ["O", "18h", 0.1348, 0.8652, 0.6876], ["O", "18h", 0.144, 0.856, 0.4429]], "relaxed_in": "r²SCAN", "starting_structure": "a guess, made by putting other elements into another crystal's structure, with its cell estimated from like compounds, by learned potentials and a fit to DFT's volumes"}, "values": {"sites": {"Sb": {"isomer_shift_mm_per_s": 8.0, "quadrupole_coupling_mm_per_s": 6.56, "Vzz_1e21_V_per_m2": -15.0, "asymmetry": 0.21, "Vzz_axis": "towards a neighbouring O", "contact_hyperfine_field_T": null}}}, "ground_state": {"method": "r²SCAN", "program": "dft", "energy_above_hull_meV_per_atom": 0, "magnetic_order": "ferromagnetic", "kind_of_order_is_decided_in_this_method": false}, "notes_on_the_results": {"notes": ["At Sb the calculation gives a contact hyperfine field of +18.9 T, counted as positive along the crystal's net spin moment.", "By Löwdin's projections, Sb's valence shell holds 0.97 s and 1.76 p electrons, of which the p orbital along the axis of Vzz holds 0.59 electrons, and the two across it 0.58 each on average. These counts move charge from anions to cations, so they compare only between sites with like neighbours, and to about 0.03 electron. In our tests an imbalance of under 0.2 electron followed the gradient poorly. In a few test crystals an s electron was worth about −19 mm/s of shift, and a p electron +1.", "The remaining notes are on the crystal's structure and ground state.", "The magnetic order is undecided, since the lowest states are too close to rank with confidence.", "The gap depends on the order: in r²SCAN and on the same k-points, another state, with opposed spins and no net moment, has a gap that is 0.10 eV wider."]}, "run_times": {"this_property": ["r²SCAN single point with electric field gradients (22 atoms, 196 k-points, spin-polarised): 35 s on 16 vCPUs (Intel Xeon).", "r²SCAN single point (22 atoms, 196 k-points, spin-polarised): 44 s on 16 vCPUs (Intel Xeon).", "Together these used 21 vCPU-minutes."]}}